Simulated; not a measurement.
{"formula": "HfAu2", "space_group": "I4/mmm", "property": "relaxed structure and ground state", "method": {"name": "SCAN", "program": "VASP 6.6.1", "in_general": "The crystal is relaxed with density functional theory in VASP, a plane-wave PAW code, using SCAN, a meta-GGA functional, with spin. DFT starts from a learned potential's guess (PET-MAD or PET-OMat) where that lies near the starting structure, and from the starting structure too where the guess goes far. A few collinear magnetic orders are tried wherever a moment survives, and the relaxation keeps the starting symmetry unless such an order lowers it. All this is at 0 K, for perfectly ordered crystals, without zero-point energy, spin–orbit coupling, a Hubbard U or long-range dispersion forces. VASP gives the energies, forces and stresses, and our own optimiser moves the atoms and the cell, with the stress corrected for the finite cutoff."}, "values": {"volume_Å3_per_atom": 17.83, "density_g_per_cm3": 17.77, "formation_energy_eV_per_atom": -0.758, "band_gap_eV": 0.0, "magnetic_order": "none"}, "structure": {"cell": {"a": 3.533, "c": 8.571}, "sites": [["Hf", "2a", 0, 0, 0], ["Au", "4e", 0, 0, 0.3329]], "relaxed_in": "SCAN", "starting_structure": "a calculated one from the Materials Project", "before_relaxation": {"space_group": "I4/mmm", "cell": {"a": 3.546, "c": 8.713}, "sites": [["Hf", "2a", 0, 0, 0], ["Au", "4e", 0, 0, 0.3326]]}}, "notes_on_the_results": {"notes": ["Relaxed HfAu₂: space group I4/mmm, 3 atoms in the primitive cell, 17.83 Å³ per atom, 17.77 g/cm³", "Neighbours: Hf has 10 Au (2 at 2.85 and 8 at 2.88 Å) and 4 Hf at 3.53 Å. Au has 5 Hf (1 at 2.85 and 4 at 2.88 Å) and 5 Au (1 at 2.86 and 4 at 2.87 Å).", "Formation energy: −0.758 eV per atom, from hcp Hf (space group P6_3/mmc) and fcc Au (space group Fm-3m).", "Magnetism: no moments.", "This is the lowest state found from two collinear starts. On the structure relaxed from parallel spins, rougher runs with fewer k-points give the states these energies in meV per Hf: no moments, 0; parallel, +431.", "Band gap (SCAN): none, so it is a metal. The density of states at the Fermi level, averaged over about 0.1 eV, is 0.44 per eV per atom."]}, "run_times": {"this_calculation": ["VASP, SCAN single point, 3 runs (3 atoms, light settings): from 33 s (512 k-points) to 88 s (512 k-points, spin-polarised) on 4 vCPUs (Intel Xeon), summing to 2.7 min.", "The learned potential PET-OMat, finite-difference Hessian to precondition DFT's relaxation, 2 runs (3 atoms): 9 s each on 4 vCPUs.", "VASP, SCAN relaxation (3 atoms, 400 k-points, 3 steps): 2.0 min on 4 vCPUs (Intel Xeon).", "VASP, SCAN relaxation (3 atoms, 2,025 k-points, 3 steps): 2.9 min on 16 vCPUs (Intel Xeon).", "VASP, SCAN single point with band energies (3 atoms, 864 k-points, bands at 184 k-points): 2.0 min on 4 vCPUs (Intel Xeon).", "Together these used 75 vCPU-minutes."]}}